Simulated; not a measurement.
{"formula": "Na3CoGa3O8", "space_group": "R-3m", "property": "effective masses", "method": {"name": "r²SCAN+U without spin–orbit coupling or phonons, as the bare bands' conductivity masses, averaged over each edge's carriers at 300 K", "program": "The DFT code and BoltzTraP2 26.3.1", "known_error": "We have no test on magnets, whose masses depend strongly on the functional and the U."}, "notes": ["A carrier's mass is the harmonic mean over directions.", "The distance to the next band is the least at one k-point, among the states within 0.1 eV of the edge.", "A density-of-states mass is that of one band with both spins which would hold as many carriers.", "The moments are held in their order, which a real crystal may have lost at 300 K. Another order, even of nearly the same energy, can halve or double a heavy mass.", "Values are capped at 50 mₑ. A heavier mass is only rough, and the interpolation's noise can make it far too light.", "These masses can depend strongly on the U, and with the same U two codes differed by a quarter in one of our tests. Real carriers in such a crystal may hop as small polarons, which are left out.", "Coordinates of k are in the reciprocal axes of the conventional cell.", "The remaining notes are on the crystal's structure and ground state.", "In our tests on oxides, the gap in r²SCAN with a U missed measured ones by 0.5 eV on average, and was about as often too wide as too narrow.", "r²SCAN+U can choose the wrong magnetic order, or give one to a crystal that really has none."], "caution": "Some of these results are doubtful; see the notes after them.", "structure": {"cell": {"a": 5.863, "c": 16.106}, "sites": [["Na", "9d", 0.5, 0, 0.5], ["Co", "3a", 0, 0, 0], ["Ga", "9e", 0.5, 0, 0], ["O", "6c", 0, 0, 0.2684], ["O", "18h", 0.1592, 0.8408, 0.0625]], "relaxed_in": "r²SCAN+U (U = 2.3 eV on Co)", "starting_structure": "a calculated one from the Alexandria database"}, "values": {"electron_mass_mₑ": 1.2, "electron_masses_by_direction_mₑ": {"in the ab plane": 0.96, "along c": 2.2}, "electron_density_of_states_mass_mₑ": 1.6, "effective_density_of_conduction_states_at_300_K_per_cm3": 5e+19, "conduction_bottom_at": "zone-boundary point k = (0, 0.5, 1)", "distance_to_the_next_conduction_band_of_its_spin_eV": 0.63, "distance_to_the_conduction_bottom_of_the_other_spin_eV": 0.27, "hole_mass_mₑ": 2.5, "hole_masses_by_direction_mₑ": {"in the ab plane": 1.7, "along c": "over 50"}, "hole_density_of_states_mass_mₑ": 5.4, "effective_density_of_valence_states_at_300_K_per_cm3": 3.1e+20, "valence_top_at": "zone-boundary point k = (0, 0, 1.5)", "distance_to_the_next_valence_band_of_its_spin_eV": 0.0, "distance_to_the_valence_top_of_the_other_spin_eV": 0.15}, "ground_state": {"method": "r²SCAN+U", "program": "dft", "energy_above_hull_meV_per_atom": 17, "magnetic_order": "ferromagnetic", "kind_of_order_is_decided_in_this_method": false}, "notes_on_the_results": {"notes": ["Holes, whose edge lies at the zone-boundary point k = (0, 0, 1.5): 1.66 mₑ in the ab plane and 4200 along c, with a harmonic mean of 2.49. Their density-of-states mass, that of one band with both spins which would hold as many carriers as all their valleys do, is 5.36 mₑ. Two bands of one spin meet at the edge, to within 5 meV. The other spin's edge lies about 0.15 eV lower.", "The gap of these bands, 1.73 eV, is well under HSE06's, 2.94, but HSE06 can overstate the gaps of such compounds, so either may be the nearer.", "The remaining notes are on the crystal's structure and ground state.", "The magnetic order is undecided, since the lowest states are too close to rank with confidence.", "The gap depends on the order: in r²SCAN+U and on the same k-points, another state, with opposed spins and no net moment, has a gap that is 0.18 eV wider."]}, "run_times": {"this_property": ["r²SCAN+U single point with band energies, 5 runs (15 atoms, 320 k-points, spin-polarised): from 19 s (bands at 44 k-points) to 51 s (bands at 320 k-points) on 16 vCPUs (Intel Xeon), summing to 3.3 min.", "BoltzTraP2, band interpolation and Boltzmann transport (15 atoms, 9 bands, 533 irreducible k-points): 11 s on 4 vCPUs (AMD EPYC).", "Together these used 54 vCPU-minutes."]}}